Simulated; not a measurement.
{"formula": "Bi3FeO7", "space_group": "P2_1", "property": "electric field gradients and quadrupole couplings", "method": {"name": "r²SCAN+U (U = 2.5 eV on Fe)", "program": "dft", "known_error": "In our tests on 74 crystals, none a known magnet or with a U, 83 quadrupole couplings lay typically 10% from the measured ones, but small ones can be far off, and in four salts with nearly degenerate d orbitals Fe's Mössbauer splittings were mostly 1.6 to 3 times too large."}, "notes": ["The gradients are for atoms at rest. Vzz is the tensor's principal value of largest size. A coupling is the size of eQVzz/h, for the isotope's tabulated quadrupole moment Q (Stone, IAEA, INDC(NDS)-0833, 2021, and for Bi arXiv:2503.19488). A site's number counts its element's sites in the structure's order. The gradients are calculated with harder PAW data than usual, which can change the gradients at elements other than Bi by about a tenth.", "Spin–orbit coupling is left out, which can move the gradients at and beside Bi. In our tests it moved some heavy elements' by next to nothing, and Bi's in Bi₂Se₃ by over half.", "The gradients are those of the magnetic state, whose order, uneven filling of the orbitals or slight distortion can give a site a gradient or an asymmetry that the structure's symmetry forbids. Where it makes a site's atoms differ, the largest is given. An NQR line leaves out the hyperfine field of that order, which would split it.", "The remaining notes are on the crystal's structure and ground state.", "The ground state's two gaps alone don't show whether spin–orbit coupling has inverted the bands.", "In our tests on oxides, the gap in r²SCAN with a U missed measured ones by 0.5 eV on average, and was about as often too wide as too narrow.", "r²SCAN+U can choose the wrong magnetic order, or give one to a crystal that really has none."], "caution": "Some of these results are doubtful; see the notes after them.", "values": {"sites": {"Bi1": {"Vzz_1e21_V_per_m2": -39.2, "asymmetry": 0.71, "Vzz_axis": "at 46° to its shortest bond (to O)", "isotope": "209Bi", "quadrupole_coupling_size_MHz": 400, "highest_NQR_line_MHz": 63.9}, "Bi2": {"Vzz_1e21_V_per_m2": -27.7, "asymmetry": 0.77, "Vzz_axis": "at 74° to its shortest bond (to O)", "isotope": "209Bi", "quadrupole_coupling_size_MHz": 283, "highest_NQR_line_MHz": 44.7}, "Bi3": {"Vzz_1e21_V_per_m2": 23.1, "asymmetry": 0.24, "Vzz_axis": "at 89° to its shortest bond (to O)", "isotope": "209Bi", "quadrupole_coupling_size_MHz": 236, "highest_NQR_line_MHz": 39.2}, "Fe": {"Vzz_1e21_V_per_m2": -5.04, "asymmetry": 0.95}, "O1": {"Vzz_1e21_V_per_m2": 5.11, "asymmetry": 0.76, "isotope": "17O", "quadrupole_coupling_size_MHz": 3.16, "highest_NQR_line_MHz": 0.871}, "O2": {"Vzz_1e21_V_per_m2": -5.49, "asymmetry": 0.36, "isotope": "17O", "quadrupole_coupling_size_MHz": 3.4, "highest_NQR_line_MHz": 0.996}, "O3": {"Vzz_1e21_V_per_m2": 10.4, "asymmetry": 0.7, "isotope": "17O", "quadrupole_coupling_size_MHz": 6.45, "highest_NQR_line_MHz": 1.8}, "O4": {"Vzz_1e21_V_per_m2": -8.02, "asymmetry": 0.98, "isotope": "17O", "quadrupole_coupling_size_MHz": 4.97, "highest_NQR_line_MHz": 1.32}, "O5": {"Vzz_1e21_V_per_m2": -10.3, "asymmetry": 0.84, "isotope": "17O", "quadrupole_coupling_size_MHz": 6.39, "highest_NQR_line_MHz": 1.74}, "O6": {"Vzz_1e21_V_per_m2": 6.28, "asymmetry": 0.58, "isotope": "17O", "quadrupole_coupling_size_MHz": 3.89, "highest_NQR_line_MHz": 1.1}, "O7": {"Vzz_1e21_V_per_m2": 10.2, "asymmetry": 0.71, "isotope": "17O", "quadrupole_coupling_size_MHz": 6.29, "highest_NQR_line_MHz": 1.74}}}, "structure": {"cell": {"a": 6.353, "b": 7.566, "c": 6.684, "beta": 107.32}, "sites": [["Bi", "2a", 0.0104, 0, 0.4937], ["Bi", "2a", 0.4434, 0.7397, 0.4329], ["Bi", "2a", 0.4516, 0.483, 0.9815], ["Fe", "2a", 0.0138, 0.2511, 0.0164], ["O", "2a", 0.053, 0.289, 0.3079], ["O", "2a", 0.0828, 0.6962, 0.3111], ["O", "2a", 0.109, 0.5007, 0.9503], ["O", "2a", 0.3124, 0.82, 0.091], ["O", "2a", 0.3423, 0.2085, 0.0362], ["O", "2a", 0.3482, 0.4967, 0.6494], ["O", "2a", 0.4248, 0.0099, 0.6942]], "relaxed_in": "r²SCAN+U (U = 2.5 eV on Fe)", "starting_structure": "a calculated one from the Alexandria database"}, "ground_state": {"method": "r²SCAN+U", "program": "dft", "energy_above_hull_meV_per_atom": 63, "magnetic_order": "antiferromagnetic"}, "notes_on_the_results": {"notes": ["By Löwdin's projections, Bi1's p orbital along the axis of Vzz holds 0.63 electrons, and the two across it 0.53 each on average; Bi2's p orbital along the axis of Vzz holds 0.59 electrons, and the two across it 0.52 each on average; Bi3's p orbital along the axis of Vzz holds 0.55 electrons, and the two across it 0.56 each on average. These counts move charge from anions to cations, so they compare only between sites with like neighbours, and to about 0.03 electron. So small an imbalance says little about the gradient.", "Where the asymmetry is near 1, Vzz's sign and axis say little.", "The remaining notes are on the crystal's structure and ground state.", "The crystal's relaxation began in space group C222_1 with 22 atoms in the primitive cell, and didn't keep that symmetry."]}, "run_times": {"this_property": ["r²SCAN+U single point with electric field gradients (44 atoms, 75 k-points, spin-polarised, 800 eV cutoff): 3.4 min on 32 vCPUs (AMD EPYC).", "r²SCAN+U single point (44 atoms, 75 k-points, spin-polarised): 7.5 min on 16 vCPUs (AMD EPYC).", "Together these used 3.8 vCPU-hours."]}}